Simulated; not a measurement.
{"formula": "Pr2Rh3Si", "space_group": "R-3m", "property": "optical response and colour of a metal", "method": {"name": "r²SCAN", "program": "our DFT code", "known_error": "In our tests on 21 metals, its reflectance near 633 nm missed the measured one by 4 percentage points in the median, but by 19 to 28 in copper, TiN and AuAl₂, and in an earlier test by 38 in VN."}, "notes": ["The spectrum is that of independent particles, without local fields or spin–orbit coupling. The free electrons' damping isn't calculated, but taken as 0.1 eV. The transitions between bands are smeared by 0.1 eV, and their lifetimes, which would smooth peaks and dips, are left out.", "A reflectance is a flat surface's at normal incidence, and the colour is that of its mirror reflection in daylight. They and ε are means over polarisations. The film is free-standing and has that mean ε, and the sunlight is AM1.5G. The sphere is far smaller than the wavelength, and a value for a range is a mean over photon energy.", "The 4f electrons of Pr are held in the core, so every transition from or to them is missing.", "The lowest plasmon is taken as the first energy at which ε₁ rises through zero with an ε₂ under 2, or under 5 if that zero is sharp. The strongest peak of energy loss can lie far higher. Over 8 eV ε₁ often grazes zero, so the plasmon can be many eV wide, and another zero could have counted. Its energy hasn't been tested against measurement.", "The remaining notes are on the crystal's structure and ground state.", "Pr is calculated as trivalent, with its 4f electrons held in the core, so their moment and levels are left out. Its PAW file is pslibrary's, regenerated with an added f projector that was set by agreement with VASP."], "structure": {"cell": {"a": 5.667, "c": 11.876}, "sites": [["Pr", "6c", 0, 0, 0.3711], ["Rh", "9d", 0.5, 0, 0.5], ["Si", "3a", 0, 0, 0]], "relaxed_in": "r²SCAN", "starting_structure": "a calculated one from the Materials Project"}, "values": {"unscreened_plasma_energy_of_free_electrons_eV": 4.58, "least_unscreened_plasma_energy_over_polarisations_eV": 4.0, "polarisation_of_plasmon_and_onset": "along c", "lowest_plasmon_eV": 14.73, "interband_onset_eV": null, "reflectance_percent": {"450 nm": 53, "550 nm": 56, "633 nm": 58, "650 nm": 57}, "permittivity_at_633_nm": {"ε1": 0.02, "ε2": 25}, "interband_ε2": {"0.5 eV": 34, "0.75 eV": 48, "1 eV": 33, "1.25 eV": 32, "1.5 eV": 31, "2 eV": 25, "3 eV": 16, "5 eV": 8.5}, "colour_CIELAB": {"L*": 79, "a*": 1, "b*": 3, "C*": 3}, "sunlight_absorbed_by_an_opaque_piece_percent": 41, "daylight_through_a_10_nm_film_percent": 21, "width_of_hyperbolic_range_eV": 0.0, "absorption_of_a_small_sphere_in_water_um2_per_um3": {"400 to 700 nm": 14, "700 to 1350 nm": 4.4}, "mean_interband_ε2_from_800_to_2500_nm": 36}, "ground_state": {"method": "r²SCAN", "program": "our DFT code", "energy_above_hull_meV_per_atom": 58, "magnetic_order_without_4f_moments": "none"}, "notes_on_the_results": {"notes": ["The free electrons' plasma energy is 4.58 eV (4.0 across c and 5.6 along c). The plasmon is given for light polarised along c, where the crystal conducts best. That polarisation's ε₁ first rises through zero at 2.23 eV, but with an ε₂ of 17 that is too damped to count as a plasmon. The lowest zero that is sharp, or has little loss, is the plasmon at 14.73 eV.", "Up to 8 eV, the mean ε₂ of the transitions between bands has a local peak of 49 at 0.7 eV. For light polarised along c, the ε₂ of the transitions between bands is already over 1 at 0.3 eV, the lowest energy that is looked at, so no onset is given. A clear window, in which it stays under 1 just above the plasmon, is looked for only where the plasmon lies under 5 eV.", "At 633 nm, by axis, ε is 1.1 + 28i across c and −2.2 + 20i along c. Depending on the polarisation, it reflects 58% across c and 56% along c, a contrast of 2 points.", "The absorption of a small sphere of it in water has no strong, clear peak between 0.5 and 5 eV, but rises to 59 μm² per μm³ by 5 eV. The sphere's plasmon needs ε₁ near −3.5 and a small ε₂.", "From 0.64 eV to 2.00 eV, ε₁ is negative for one polarisation and positive for another, and that is the widest of several such stretches. But to count as hyperbolic it has to be larger in size than ε₂ in both, and no such range is 0.05 eV wide. Within that stretch it comes nearest at 1.19 eV, where ε is 11 + 31i across c and −13 + 35i along c."]}, "run_times": {"this_property": ["Our DFT code, r²SCAN single point with independent-particle optics (6 atoms, 676 k-points, 58 empty bands): 23 min on 4 vCPUs (AMD EPYC)."]}}